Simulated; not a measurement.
{"formula": "Al2SiO5", "space_group": "P-1", "property": "point defect", "of": {"defect": "interstitial Si"}, "method": {"name": "HSE06 supercell at one k-point, with the atoms relaxed from where r²SCAN left them after a search in PBEsol, and corrected for its size, with r²SCAN's changes of energy in a larger supercell of 224 atoms", "program": "VASP 6.6.1, with our DFT code for the band gap and the permittivities, and pydefect 0.10.1 for the correction", "known_error": "This sort of defect wasn't checked systematically, but donors' levels deeper than 0.1 eV were 0.3 eV from measured ones on average, and anion vacancies' 0.5 eV; those tests had no larger supercell and no relaxation in the hybrid."}, "notes": ["Charges from +4 to −2 were calculated, in a supercell of 96 atoms whose images lie 9.6 Å apart. There, at one mean-value k-point, away from Γ, VASP relaxed 136 defect structures with PBEsol, and then, with r²SCAN, the best at each charge that the defect held. A relaxation stops, often at its first step in the second functional, once it is predicted to gain under 4 meV more in the first or 8 meV in the second, and that gain is counted. One that runs out of steps may have up to 50 meV left. The size correction (after Kumagai and Oba) uses a static permittivity of 7.7 to 8.3 by axis.", "Each charge's spin was chosen at a k-point that splits degenerate levels, and in PBEsol unless another came close there, so a higher one may be the true one. Only its likeliest places were calculated, so a lower one may have been missed. Only the nearest neighbours are listed, so longer bonds may be left out.", "The remaining notes are on the crystal's structure and ground state.", "The gap in r²SCAN is typically 20 to 30% too narrow, by our tests."], "caution": "Some of these results are doubtful; see the notes after them.", "values": {"host_band_gap_eV": 7.72, "stable_charges": [4, 2, 0, -2], "transition_levels": [{"charges": "+4/+2", "above_valence_band_eV": 3.82, "below_conduction_band_eV": 3.9}, {"charges": "+2/0", "above_valence_band_eV": 5.04, "below_conduction_band_eV": 2.67}, {"charges": "0/-2", "above_valence_band_eV": 6.19, "below_conduction_band_eV": 1.53}]}, "structure": {"cell": {"a": 5.572, "b": 7.126, "c": 7.851, "alpha": 74, "beta": 89.98, "gamma": 78.88}, "sites": [["Al", "2i", 0.042, 0.3246, 0.296], ["Al", "2i", 0.1405, 0.9004, 0.3864], ["Al", "2i", 0.3357, 0.1115, 0.083], ["Al", "2i", 0.4504, 0.7028, 0.6988], ["Si", "2i", 0.2065, 0.7037, 0.065], ["Si", "2i", 0.3106, 0.2912, 0.6684], ["O", "2i", 0.0344, 0.2911, 0.0533], ["O", "2i", 0.0711, 0.2823, 0.5547], ["O", "2i", 0.1392, 0.8785, 0.6307], ["O", "2i", 0.1669, 0.8914, 0.1524], ["O", "2i", 0.2558, 0.4983, 0.2309], ["O", "2i", 0.2555, 0.501, 0.7249], ["O", "2i", 0.3192, 0.1223, 0.3151], ["O", "2i", 0.3711, 0.1094, 0.8532], ["O", "2i", 0.4352, 0.7167, 0.9354], ["O", "2i", 0.4549, 0.7249, 0.4546]], "relaxed_in": "r²SCAN", "starting_structure": "a measured one from the Crystallography Open Database"}, "ground_state": {"method": "r²SCAN", "program": "our DFT code", "energy_above_hull_meV_per_atom": 0, "magnetic_order": "none"}, "notes_on_the_results": {"notes": ["VASP then relaxed the perfect cell and seven of the defect's structures in HSE06, on the same lattice. The perfect cell's atoms moved by up to 0.01 Å, which gained 0.01 eV, and the defect's structures were given the same moves beforehand. The valence-band top is the perfect cell's highest level, moved by r²SCAN's step from its k-point to the true top. The gap of 7.72 eV is HSE06's by our DFT code on r²SCAN's structure, plus the 0.02 eV by which relaxing widened it at the cell's k-point.", "With r²SCAN, VASP also relaxed the states that are stable or nearly so in a larger supercell, of 224 atoms whose images lie 13.2 Å apart, and corrected them likewise. That changed their energies by +0.53 eV at +4, +0.16 eV at +3, +0.07 eV at +2, −0.12 eV at +1, +0.17 eV at 0, +0.17 eV at −1 and +0.20 eV at −2. HSE06 wasn't run in that cell, and its energies at those charges are given the same changes. A still larger cell might move a level by up to as much again, either way.", "As the Fermi level rises through the gap, the defect's charge goes from +4 to +2, then 0, then −2. (+4/+2) lies 3.82 eV above the valence-band top and 3.90 eV below the conduction-band bottom. It takes more than one electron at once (negative U), and there the charge +3 lies 0.47 eV higher. (+2/0) lies 5.04 eV above the valence-band top and 2.67 eV below the conduction-band bottom. It takes more than one electron at once (negative U), and there the charge +1 lies 0.66 eV higher. (0/−2) lies 6.19 eV above the valence-band top and 1.53 eV below the conduction-band bottom. It takes more than one electron at once (negative U), and there the charge −1 lies 0.65 eV higher.", "Counting from the valence-band top, the study from r²SCAN's energies, in HSE06's gap of 7.70 eV on r²SCAN's structure, has (+4/+2) at 3.87 eV; (+2/0) at 5.10 eV; (0/−2) at 6.24 eV.", "At a charge of +2, it has 4 O at 1.65 to 1.91 Å, and one Al atom has moved 1.4 Å away from it. At a charge of 0, it has 3 O at 1.65 to 1.99 Å. At a charge of +4, it has 4 O at 1.60 to 1.68 Å, and 2 Al atoms have moved 1.4 to 1.6 Å away from it. At a charge of −2, it has 2 O at 1.73 to 2.06 Å.", "The defect's own relaxation in HSE06 gained 0.02 eV at +4, 0.02 eV at +3, 0.02 eV at +2, 0.02 eV at +1, 0.02 eV at 0, 0.03 eV at −1 and 0.03 eV at −2.", "The following capture's numbers are only for information, and aren't settled, since one of its two states isn't counted as stable. At a charge of +3 the defect can capture a hole from the valence-band top, which frees 4.29 eV. The atoms then move, by 3.9 amu^½ Å in mass-weighted distance, and give 3.54 eV to phonons, so the emission peaks at 0.75 eV. Of that relaxation, 0.85 eV is the correction for the cell's size, mostly for the ions' polarisation beyond it. The motion and its forces are only those within the cell. By the forces that set off that motion, the phonons' mean energy is 70 meV, and so the Huang–Rhys factor is 50. That makes the band 1.18 eV wide at half its height in the cold, and 1.26 eV at 300 K. The two states' parabolas cross 0.04 eV up, which is the classical barrier to capture without light. Any error in HSE06's gap passes into these energies. This capture is at the level (+4/+3), 4.29 eV above the valence-band top and 3.43 eV below the conduction-band bottom. That isn't among the levels above, since the state at a charge of +3 misses being stable by 0.47 eV where it comes nearest. In that state, with one unpaired electron and 68% of the atoms' spin on one Si, one Al and two O, it has 4 O at 1.62 to 1.81 Å, and 2 Al atoms have moved 1.0 to 1.3 Å away from it.", "At a charge of +2 at least one starting structure didn't settle, or rearranged the whole cell, and is left out.", "HSE06 often makes so wide a gap too narrow, by a few tenths of an eV or, in the widest, by over 2 eV, so levels may lie further from one edge or both than is given, and one just inside the true gap may be missed."]}, "run_times": {"this_property": ["Our DFT code, r²SCAN single point (32 atoms, 36 k-points): 6 s on 16 vCPUs (AMD EPYC).", "Our DFT code, HSE06 single point with band energies (32 atoms, 24 k-points, bands at 5 k-points): 2.2 min on 16 vCPUs (AMD EPYC).", "Our DFT code, r²SCAN single point with band energies (32 atoms, 72 k-points, bands at 4 k-points): 13 s on 16 vCPUs (AMD EPYC).", "Our DFT code, r²SCAN DFPT Γ-point phonons, permittivity and Born charges with their ground state (32 atoms, 36 k-points, further k-points of its own for the field's response): 88 s on 16 vCPUs (AMD EPYC).", "pydefect, finite-size charge corrections, 124 runs: 2 to 4 s each on 4 vCPUs, summing to 5.4 min.", "Its runs, timed or not, include those on the perfect crystal, and the semilocal search for the defect's structures."]}}